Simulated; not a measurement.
{"formula": "TiPd4Zn3", "space_group": "I4/mmm", "property": "orbital make-up of the electronic states", "method": {"name": "r²SCAN, with Löwdin's projections of the states", "program": "our DFT code", "known_error": "In our tests on 61 crystals, our DFT code and VASP agreed within 0.05 eV on a centre and 1 point on a share nine times in ten, but another choice of orbitals often changes a share by 10 to 60% of itself, and typically moves a centre by 0.1 eV, or by 0.3 for an early metal's d and 0.7 for a metal's p."}, "notes": ["Our DFT code projects the states on free atoms' orbitals, made orthogonal by Löwdin's method, and our own script averages over energy, so counts and shares are approximate.", "A shell's centre is the mean energy of the middle 80% of its filled states, over all its element's atoms, and its marks are the means around their 10% and 90% points. Its count includes its share of the bonds, so a formally empty shell has one too.", "In our tests against measurement (in arXiv:1505.05245 and arXiv:2007.11150), r²SCAN put the d states of Zn and Cd 1.6 to 3.2 eV too high.", "Energies are from the Fermi level, and states are counted down to −12 eV, or −17 for Ti 3d and Zn 3d. A shell may have gaps between its marks, so its centre is a mean and needn't be a level. Weight in a distant band can pull a mark far out, and the centre too.", "Densities of states are of both spins, and are converged to about 5%, except beside narrow peaks and in dips. Those at the Fermi level are averaged over about 0.1 eV, so beside a steep edge they take in its tail.", "The rest of the states lies in shells that aren't named, such as most elements' outer s, or in no orbital, as between the atoms. Most metals' empty p shells aren't projected on, so their neighbours' counts and shares take in part of that weight."], "structure": {"cell": {"a": 4.022, "c": 14.112}, "sites": [["Ti", "2a", 0, 0, 0], ["Pd", "8g", 0, 0.5, 0.1249], ["Zn", "2b", 0, 0, 0.5], ["Zn", "4e", 0, 0, 0.252]], "relaxed_in": "r²SCAN", "starting_structure": "a calculated one from the Alexandria database"}, "values": {"filled_shells": {"Ti 3d": {"electrons_per_atom": 2.8, "centre_eV": -2.66, "lower_mark_eV": -5.5, "upper_mark_eV": -0.4}, "Pd 4d": {"electrons_per_atom": 9.4, "centre_eV": -3.81, "lower_mark_eV": -5.7, "upper_mark_eV": -2.4}, "Zn 3d": {"electrons_per_atom": 10.0, "centre_eV": -7.68, "lower_mark_eV": -8.0, "upper_mark_eV": -6.9}}, "states_at_the_fermi_level_per_eV_per_atom": 0.27, "mean_states_per_eV_per_atom_in_ranges_from_the_fermi_level": {"−1.5 to 0 eV": 0.31, "−0.3 to 0 eV": 0.21, "0 to 0.3 eV": 0.53, "0 to 1.5 eV": 0.76}, "shares_at_the_fermi_level_percent": {"Ti 3d": 43, "Pd 4d": 24, "Zn 3d": 1, "the rest": 32}, "states_at_the_fermi_level_per_eV_per_atom_of_its_element": {"Ti 3d": 0.94, "Pd 4d": 0.13, "Zn 3d": 0.004}}, "ground_state": {"method": "r²SCAN", "program": "our DFT code", "energy_above_hull_meV_per_atom": 7, "magnetic_order": "none"}, "notes_on_the_results": {"notes": ["Within 1.5 eV of the Fermi level the density of states, per eV and atom and averaged over about 0.1 eV, is highest (1.16) at +0.40 eV. It stays above half of that from +0.18 to +1.48 eV. Within 1.5 eV of the Fermi level it is lowest (0.19) at −0.30 eV."]}, "run_times": {"this_property": ["Our DFT code, r²SCAN single point with density of states (8 atoms, 9×9×9 k-mesh, 17×17×17 k-mesh for the density of states): 20 s on 16 vCPUs (AMD EPYC)."]}}